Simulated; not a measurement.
{"series": "Core levels after a step on several surfaces: GaEt₃ binds at X–H and loses Et as C₂H₆", "what_changes": "the surface", "about": "These values are gathered from the members' own records, and the series may have further members that aren't given here. A pair of members is compared in the methods that have both. The methods disagree on it if two put it in opposite orders, each by more than any stated margin, and it's otherwise too close to tell if one is within that margin. Signs are counted likewise. A percentage is null where the mean size is within the margin. Agreement between methods doesn't show that they're right.", "quantities": [{"quantity": "Ga 2p3/2 binding energy from the clean face's vacuum level, in eV", "methods_and_checks": ["Plane-wave PAW DFT in VASP 6.6.1, as the difference of total energies with and without a core hole, corrected on a surface for the hole's periodic images. Each functional takes the same structure, which r²SCAN+rVV10 in our DFT code relaxed, mostly from a learned potential's proposal. Each element's binding energies are tied to one measured line, so the functionals' agreement on their size shows little, and it's their changes between members that test them. The runs have a frozen core, and on our test molecules r²SCAN's 2p shifts of Al, Si, P and S were on average 6 to 7% larger than all-electron PySCF's, by up to 0.6 eV, and some metals' were off by as large a share or more. A small shift whose initial- and final-state parts nearly cancel can be off by a larger one. A member with unlike atoms of an element gives the sort that its note names. Unless the quantity names an element, that atom can be of another element from one member to the next, as the one that binds comes first. Outside metals each face has its own zero, its vacuum level, so a change of binding energy between faces includes that of their potentials, and spectra wouldn't show it as it stands. Members can differ in their site and coverage, and their own records have the known errors."], "members": [{"member": "hydroxylated bixbyite In₂O₃(111), with 3.4 bridging OH per nm²", "note": "2p3/2 of Ga in C4H10Ga, bonded to 2 C, and to 2 O of the surface; its sort is unchecked against measurements", "r²SCAN": 1120.91, "HSE06": 1120.94, "PBEsol": 1120.8}, {"member": "hydroxylated monoclinic HfO₂(-111), with 2.3 terminal OH and 2.3 bridging OH per nm²", "note": "2p3/2 of Ga in C4H10Ga, bonded to 2 C, and to 2 O of the surface; its own record has a doubt; its sort is unchecked against measurements", "r²SCAN": 1121.77, "HSE06": 1121.81, "PBEsol": 1121.63}, {"member": "hydroxylated rutile SnO₂(110), with 4.7 terminal OH and 4.7 bridging OH per nm²", "note": "2p3/2 of Ga in C4H10Ga, bonded to 2 C, and to 2 O of the surface; its own record has a doubt; its sort is unchecked against measurements", "r²SCAN": 1122.05, "HSE06": 1122.12, "PBEsol": 1121.86}, {"member": "hydroxylated wurtzite ZnO(0001), with 5.6 bridging OH per nm²", "note": "2p3/2 of Ga in C4H10Ga, bonded to 2 C, and to 2 O of the surface; its own record has a doubt; its sort is unchecked against measurements", "r²SCAN": 1119.6, "HSE06": 1119.62, "PBEsol": 1119.5}, {"member": "hydroxylated α-Al₂O₃(0001), with 15.3 bridging OH per nm²", "note": "2p3/2 of Ga in C4H10Ga, bonded to 2 C, and to 2 O of the surface; its sort is unchecked against measurements", "r²SCAN": 1121.14, "HSE06": 1121.17, "PBEsol": 1121.0}, {"member": "hydroxylated β-Ga₂O₃(010), with 5.8 terminal OH and 5.8 bridging OH per nm²", "note": "2p3/2 of Ga in C4H10Ga, bonded to 2 C, and to 2 O of the surface; its sort is unchecked against measurements", "r²SCAN": 1122.01, "HSE06": 1122.09, "PBEsol": 1121.82}, {"member": "α-cristobalite SiO₂(101) with 4.9 single silanols per nm²", "note": "2p3/2 of Ga in C4H10Ga, bonded to 2 C, and to 2 O of the surface; its sort is unchecked against measurements", "r²SCAN": 1122.73, "HSE06": 1122.78, "PBEsol": 1122.57}, {"member": "β-Si₃N₄(0001) with 6.0 NH₂ and 6.0 NH per nm²", "note": "2p3/2 of Ga in C4H10Ga, bonded to 2 C, and to 2 N of the surface; its sort is unchecked against measurements", "r²SCAN": 1120.32, "HSE06": 1120.33, "PBEsol": 1120.18}], "agreement": {"margin": 0.1, "all methods": {"on_each_member's_sign": {"agree": 8, "disagree": 0}, "on_each_pair's_order": {"agree": 27, "disagree": 0, "too_close_to_tell": 1}}, "HSE06 against r²SCAN": {"on_each_member's_sign": {"agree": 8, "disagree": 0}, "on_each_pair's_order": {"agree": 27, "disagree": 0, "too_close_to_tell": 1}, "mean_difference": 0.0412, "mean_absolute_difference_as_percent_of_the_mean_size": 0.0, "mean_absolute_difference_in_changes_between_members_as_percent_of_their_mean_size": 2.3}, "PBEsol against r²SCAN": {"on_each_member's_sign": {"agree": 8, "disagree": 0}, "on_each_pair's_order": {"agree": 27, "disagree": 0, "too_close_to_tell": 1}, "mean_difference": -0.146, "mean_absolute_difference_as_percent_of_the_mean_size": 0.0, "mean_absolute_difference_in_changes_between_members_as_percent_of_their_mean_size": 3.2}}}, {"quantity": "C 1s binding energy from the clean face's vacuum level, in eV", "methods_and_checks": ["Plane-wave PAW DFT in VASP 6.6.1, as the difference of total energies with and without a core hole, corrected on a surface for the hole's periodic images. Each functional takes the same structure, which r²SCAN+rVV10 in our DFT code relaxed, mostly from a learned potential's proposal. Each element's binding energies are tied to one measured line, so the functionals' agreement on their size shows little, and it's their changes between members that test them. The runs have a frozen core, and on our test molecules r²SCAN's 2p shifts of Al, Si, P and S were on average 6 to 7% larger than all-electron PySCF's, by up to 0.6 eV, and some metals' were off by as large a share or more. A small shift whose initial- and final-state parts nearly cancel can be off by a larger one. A member with unlike atoms of an element gives the sort that its note names. Unless the quantity names an element, that atom can be of another element from one member to the next, as the one that binds comes first. Outside metals each face has its own zero, its vacuum level, so a change of binding energy between faces includes that of their potentials, and spectra wouldn't show it as it stands. Members can differ in their site and coverage, and their own records have the known errors."], "members": [{"member": "hydroxylated bixbyite In₂O₃(111), with 3.4 bridging OH per nm²", "note": "1s of C in C4H10Ga, bonded to 2 H, C and Ga; the mean of 1 at 287.75 and 1 at 288.27 in r²SCAN; its sort is unchecked against measurements", "r²SCAN": 288.01, "HSE06": 288.04, "PBEsol": 288.12}, {"member": "hydroxylated monoclinic HfO₂(-111), with 2.3 terminal OH and 2.3 bridging OH per nm²", "note": "1s of C in C4H10Ga, bonded to 2 H, C and Ga; its own record has a doubt; its sort is unchecked against measurements", "r²SCAN": 288.76, "HSE06": 288.8, "PBEsol": 288.85}, {"member": "hydroxylated rutile SnO₂(110), with 4.7 terminal OH and 4.7 bridging OH per nm²", "note": "1s of C in C4H10Ga, bonded to 2 H, C and Ga; its own record has a doubt; its sort is unchecked against measurements", "r²SCAN": 288.65, "HSE06": 288.69, "PBEsol": 288.71}, {"member": "hydroxylated wurtzite ZnO(0001), with 5.6 bridging OH per nm²", "note": "1s of C in C4H10Ga, bonded to 2 H, C and Ga; its own record has a doubt; its sort is unchecked against measurements", "r²SCAN": 287.06, "HSE06": 287.1, "PBEsol": 287.16}, {"member": "hydroxylated α-Al₂O₃(0001), with 15.3 bridging OH per nm²", "note": "1s of C in C4H10Ga, bonded to 2 H, C and Ga; its sort is unchecked against measurements", "r²SCAN": 288.16, "HSE06": 288.19, "PBEsol": 288.27}, {"member": "hydroxylated β-Ga₂O₃(010), with 5.8 terminal OH and 5.8 bridging OH per nm²", "note": "1s of C in C4H10Ga, bonded to 2 H, C and Ga; the mean of 1 at 288.47 and 1 at 289.02 in r²SCAN; its sort is unchecked against measurements", "r²SCAN": 288.74, "HSE06": 288.8, "PBEsol": 288.8}, {"member": "α-cristobalite SiO₂(101) with 4.9 single silanols per nm²", "note": "1s of C in C4H10Ga, bonded to 2 H, C and Ga; its sort is unchecked against measurements", "r²SCAN": 289.12, "HSE06": 289.16, "PBEsol": 289.22}, {"member": "β-Si₃N₄(0001) with 6.0 NH₂ and 6.0 NH per nm²", "note": "1s of C in C4H10Ga, bonded to 2 H, C and Ga; its sort is unchecked against measurements", "r²SCAN": 287.25, "HSE06": 287.27, "PBEsol": 287.38}], "agreement": {"margin": 0.1, "all methods": {"on_each_member's_sign": {"agree": 8, "disagree": 0}, "on_each_pair's_order": {"agree": 26, "disagree": 0, "too_close_to_tell": 2}}, "HSE06 against r²SCAN": {"on_each_member's_sign": {"agree": 8, "disagree": 0}, "on_each_pair's_order": {"agree": 26, "disagree": 0, "too_close_to_tell": 2}, "mean_difference": 0.0375, "mean_absolute_difference_as_percent_of_the_mean_size": 0.0, "mean_absolute_difference_in_changes_between_members_as_percent_of_their_mean_size": 1.5}, "PBEsol against r²SCAN": {"on_each_member's_sign": {"agree": 8, "disagree": 0}, "on_each_pair's_order": {"agree": 26, "disagree": 0, "too_close_to_tell": 2}, "mean_difference": 0.095, "mean_absolute_difference_as_percent_of_the_mean_size": 0.0, "mean_absolute_difference_in_changes_between_members_as_percent_of_their_mean_size": 3.2}}}, {"quantity": "shift from the substrate's own line, of a surface atom that the species has changed, in eV", "methods_and_checks": ["Plane-wave PAW DFT in VASP 6.6.1, as the difference of total energies with and without a core hole, corrected on a surface for the hole's periodic images. Each functional takes the same structure, which r²SCAN+rVV10 in our DFT code relaxed, mostly from a learned potential's proposal. Each element's binding energies are tied to one measured line, so the functionals' agreement on their size shows little, and it's their changes between members that test them. The runs have a frozen core, and on our test molecules r²SCAN's 2p shifts of Al, Si, P and S were on average 6 to 7% larger than all-electron PySCF's, by up to 0.6 eV, and some metals' were off by as large a share or more. A small shift whose initial- and final-state parts nearly cancel can be off by a larger one. A member with unlike atoms of an element gives the sort that its note names. Unless the quantity names an element, that atom can be of another element from one member to the next, as the one that binds comes first. Outside metals each face has its own zero, its vacuum level, so a change of binding energy between faces includes that of their potentials, and spectra wouldn't show it as it stands. Members can differ in their site and coverage, and their own records have the known errors."], "members": [{"member": "hydroxylated bixbyite In₂O₃(111), with 3.4 bridging OH per nm²", "note": "1s of surface O bonded to 3 In, and to Ga of the species; its sort is unchecked against measurements", "r²SCAN": 0.25, "HSE06": 0.25, "PBEsol": 0.25}, {"member": "hydroxylated monoclinic HfO₂(-111), with 2.3 terminal OH and 2.3 bridging OH per nm²", "note": "1s of surface O bonded to 2 Hf, and to Ga of the species; its own record has a doubt; its sort is unchecked against measurements", "r²SCAN": -0.2, "HSE06": -0.2, "PBEsol": -0.2}, {"member": "hydroxylated rutile SnO₂(110), with 4.7 terminal OH and 4.7 bridging OH per nm²", "note": "1s of surface O bonded to 2 Sn, and to Ga of the species; its own record has a doubt; its sort is unchecked against measurements", "r²SCAN": -0.01, "HSE06": -0.02, "PBEsol": 0.05}, {"member": "hydroxylated wurtzite ZnO(0001), with 5.6 bridging OH per nm²", "note": "1s of surface O bonded to 3 Zn, and to Ga of the species; its own record has a doubt; its sort is unchecked against measurements. Its polar slab has a field that, by a PBEsol test of one ending, lowers the top's lines against the substrate's own by roughly 0.2 eV, which can be most of a shift.", "r²SCAN": -0.73, "HSE06": -0.71, "PBEsol": -0.74}, {"member": "hydroxylated α-Al₂O₃(0001), with 15.3 bridging OH per nm²", "note": "1s of surface O bonded to 2 Al, and to Ga of the species; its sort is unchecked against measurements", "r²SCAN": -0.34, "HSE06": -0.32, "PBEsol": -0.3}, {"member": "hydroxylated β-Ga₂O₃(010), with 5.8 terminal OH and 5.8 bridging OH per nm²", "note": "1s of surface O bonded to 2 Ga, and to Ga of the species; its sort is unchecked against measurements", "r²SCAN": 0.17, "HSE06": 0.17, "PBEsol": 0.17}, {"member": "α-cristobalite SiO₂(101) with 4.9 single silanols per nm²", "note": "1s of surface O bonded to Si, and to Ga of the species; its sort is unchecked against measurements", "r²SCAN": -1.6, "HSE06": -1.62, "PBEsol": -1.51}, {"member": "β-Si₃N₄(0001) with 6.0 NH₂ and 6.0 NH per nm²", "note": "1s of surface N bonded to 2 Si, and to Ga of the species; its sort is unchecked against measurements", "r²SCAN": -0.42, "HSE06": -0.4, "PBEsol": -0.37}], "agreement": {"margin": 0.1, "all methods": {"on_each_member's_sign": {"agree": 7, "disagree": 0, "too_close_to_tell": 1}, "on_each_pair's_order": {"agree": 25, "disagree": 0, "too_close_to_tell": 3}}, "HSE06 against r²SCAN": {"on_each_member's_sign": {"agree": 7, "disagree": 0, "too_close_to_tell": 1}, "on_each_pair's_order": {"agree": 26, "disagree": 0, "too_close_to_tell": 2}, "mean_difference": 0.00375, "mean_absolute_difference_as_percent_of_the_mean_size": 2.4, "mean_absolute_difference_in_changes_between_members_as_percent_of_their_mean_size": 2.6}, "PBEsol against r²SCAN": {"on_each_member's_sign": {"agree": 7, "disagree": 0, "too_close_to_tell": 1}, "on_each_pair's_order": {"agree": 25, "disagree": 0, "too_close_to_tell": 3}, "mean_difference": 0.0288, "mean_absolute_difference_as_percent_of_the_mean_size": 6.7, "mean_absolute_difference_in_changes_between_members_as_percent_of_their_mean_size": 6.3}}}]}